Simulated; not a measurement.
{"material": "amorphous Hf₀.₆Sc₀.₄O₁.₈ on Si", "family": "amorphous insulators on silicon, germanium and other cubic channels", "design": {"channel": "Si", "host": "Hf", "guest": "Sc", "share": 0.4, "nitrogen": 0}, "what": "one cell of amorphous Hf₀.₆Sc₀.₄O₁.₈", "formula": "Hf21Sc14O63", "method": "Quenched from the melt with the learned potential PET-MAD, which also gave the vibrations, and relaxed with its cell in r²SCAN (our DFT code). The gap with vibrations is from one snapshot, so its difference from the gap at rest is noisy. A gap is at Γ. It passes over one filled level for every 20 anions, and up to as many empty ones that are spread over fewer than ten atoms. The optical permittivity is from r²SCAN in VASP.", "check_against_measurements": {"summary": "This method failed its check, against internal photoemission from one group on 12 channels and photoemission from seven groups on silicon. Between channels, a change in the insulator's conduction edge over the channel's valence edge was 0.68 eV off (root mean square), where 0.5 was allowed and predicting no change gives 0.70. A change of insulator was 0.69 eV off for electrons, against 0.64, and 0.87 for holes, against 0.92. Without silica, both were about twice as far off as predicting no change. Against internal photoemission, the conduction edges of insulators other than silica lay 0.5 eV too low on silicon, on average, and 0.5 eV too high on germanium. Barriers for holes were 0.7 eV too high on average, and Al₂O₃'s and HfO₂'s on silicon 0.9 to 2.3 eV too high. Nine of the alloy channels weren't compared, SiGe among them. The channel's gap, which the barrier for electrons subtracts, is unchecked, as are the density, the permittivity and the bonds.", "properties": {}}, "caveats": ["By our own rule, a cell is partly crystallised if its cations' strongest Bragg peak is over half a perfect crystal's. Glassy ones have 0.15 to 0.4 of it, and some lie between.", "The hybrid's gaps of these glasses can miss those of real films by about 2 eV either way. Silica's is 9.9 eV against a measured 8.9 (Afanas'ev and Stesmans, 2000)."], "quench_ps": 13.8, "partly_crystallised": false, "density_g_cm3": 7.111, "optical_permittivity_zz": 4.174, "gap_ev": {"r2scan": 4.334, "hse06": 5.53, "dielectric_dependent_pbe0": 6.191, "dielectric_dependent_pbe0_with_vibrations": 5.945}, "cations": {"Hf": {"anions_around": 6.19, "median_bond_angstrom": 2.098}, "Sc": {"anions_around": 6.071, "median_bond_angstrom": 2.127}}, "largest_force_left_ev_angstrom": 0.046, "structure_from_learned_potential": {"lattice_angstrom": [[10.865, 0.0, 0.0], [0.0, 10.865, 0.0], [0.0, 0.0, 10.865]], "sites_fractional": [["O", 0.2092, 0.51, 0.0828], ["Hf", 0.0706, 0.838, 0.2421], ["Hf", 0.7745, 0.013, 0.7167], ["Hf", 0.8813, 0.6123, 0.3423], ["O", 0.8635, 0.3041, 0.5359], ["O", 0.9136, 0.1252, 0.7723], ["O", 0.9578, 0.6864, 0.1746], ["Hf", 0.1815, 0.6014, 0.6995], ["Hf", 0.1668, 0.4372, 0.4523], ["Sc", 0.8091, 0.7808, 0.0623], ["O", 0.0316, 0.6959, 0.6621], ["O", 0.2585, 0.6041, 0.5261], ["Hf", 0.4915, 0.4649, 0.4254], ["Sc", 0.5981, 0.5693, 0.1112], ["O", 0.6519, 0.7035, 0.9827], ["O", 0.6536, 0.1593, 0.0151], ["O", 0.958, 0.7689, 0.3877], ["O", 0.1772, 0.0285, 0.9387], ["Hf", 0.5926, 0.7846, 0.2926], ["O", 0.2419, 0.0469, 0.2683], ["Sc", 0.4273, 0.8708, 0.7401], ["Hf", 0.8628, 0.9267, 0.4423], ["O", 0.5638, 0.4376, 0.2588], ["O", 0.5719, 0.1178, 0.423], ["O", 0.0384, 0.8696, 0.8277], ["Sc", 0.9709, 0.0115, 0.9268], ["O", 0.6518, 0.4082, 0.7859], ["O", 0.3741, 0.1589, 0.9437], ["O", 0.4731, 0.7759, 0.5977], ["Hf", 0.7988, 0.4945, 0.8852], ["O", 0.9275, 0.9285, 0.1107], ["O", 0.8955, 0.6615, 0.9319], ["Sc", 0.6153, 0.3029, 0.1328], ["O", 0.7729, 0.5657, 0.4837], ["O", 0.4297, 0.9778, 0.1243], ["O", 0.483, 0.7145, 0.1551], ["Hf", 0.5402, 0.1404, 0.8714], ["O", 0.434, 0.2602, 0.7566], ["O", 0.107, 0.2601, 0.4711], ["O", 0.6711, 0.8942, 0.1457], ["O", 0.2139, 0.7547, 0.3113], ["Sc", 0.1973, 0.8351, 0.9101], ["O", 0.7512, 0.2443, 0.2361], ["O", 0.1153, 0.4348, 0.6358], ["O", 0.6287, 0.1292, 0.7027], ["Hf", 0.0548, 0.2919, 0.9974], ["O", 0.5661, 0.5321, 0.5968], ["O", 0.3832, 0.7771, 0.922], ["Hf", 0.7416, 0.199, 0.4167], ["O", 0.698, 0.838, 0.6929], ["O", 0.6258, 0.3277, 0.5057], ["Sc", 0.2816, 0.0925, 0.0843], ["O", 0.4393, 0.2206, 0.1919], ["O", 0.7291, 0.6574, 0.2267], ["O", 0.1938, 0.2613, 0.1089], ["O", 0.4499, 0.4654, 0.0391], ["O", 0.3887, 0.0458, 0.6934], ["O", 0.1443, 0.7848, 0.0761], ["Hf", 0.0072, 0.2625, 0.6622], ["O", 0.5432, 0.9571, 0.8722], ["O", 0.9124, 0.898, 0.6238], ["O", 0.0264, 0.9884, 0.3673], ["O", 0.3173, 0.438, 0.338], ["O", 0.1198, 0.2691, 0.8283], ["Hf", 0.5248, 0.8492, 0.0241], ["Sc", 0.4737, 0.4352, 0.7258], ["Hf", 0.7507, 0.4325, 0.6197], ["Sc", 0.792, 0.0732, 0.1379], ["O", 0.9368, 0.1644, 0.039], ["Hf", 0.1691, 0.0832, 0.4474], ["Sc", 0.2598, 0.1443, 0.7946], ["O", 0.8144, 0.9202, 0.8863], ["Hf", 0.6451, 0.7036, 0.5816], ["O", 0.3463, 0.136, 0.4577], ["Hf", 0.0588, 0.6081, 0.0387], ["O", 0.1261, 0.095, 0.6421], ["Hf", 0.4764, 0.1872, 0.5805], ["O", 0.7848, 0.0342, 0.3155], ["O", 0.5034, 0.6529, 0.3998], ["Hf", 0.4316, 0.0653, 0.3024], ["O", 0.9622, 0.4477, 0.0011], ["O", 0.8035, 0.0744, 0.5405], ["O", 0.3444, 0.5395, 0.7916], ["O", 0.8893, 0.3911, 0.757], ["O", 0.4553, 0.8886, 0.3632], ["O", 0.3964, 0.3608, 0.5546], ["Sc", 0.8799, 0.7604, 0.7645], ["O", 0.1573, 0.6411, 0.8865], ["O", 0.0243, 0.5006, 0.3613], ["O", 0.713, 0.8072, 0.4367], ["Sc", 0.3331, 0.3814, 0.1625], ["Sc", 0.0997, 0.8811, 0.6487], ["Hf", 0.3303, 0.7661, 0.449], ["O", 0.2521, 0.7993, 0.7252], ["O", 0.2238, 0.907, 0.5079], ["O", 0.7076, 0.4389, 0.035], ["O", 0.7692, 0.6078, 0.7203], ["Sc", 0.3368, 0.5926, 0.9658]]}, "structure_after_r2scan": {"lattice_angstrom": [[10.632, -0.368, -0.109], [-0.368, 10.816, 0.142], [-0.109, 0.142, 10.952]], "sites_fractional": [["O", 0.2021, 0.4945, 0.0792], ["Hf", 0.0923, 0.8599, 0.2425], ["Hf", 0.7612, 0.0052, 0.7209], ["Hf", 0.8819, 0.6225, 0.3471], ["O", 0.8562, 0.3127, 0.5402], ["O", 0.9076, 0.1206, 0.7786], ["O", 0.9573, 0.6852, 0.1782], ["Hf", 0.1757, 0.6032, 0.7062], ["Hf", 0.1597, 0.4407, 0.4574], ["Sc", 0.8189, 0.7828, 0.0672], ["O", 0.0201, 0.6884, 0.6721], ["O", 0.248, 0.6038, 0.5316], ["Hf", 0.4852, 0.4615, 0.4229], ["Sc", 0.5965, 0.5741, 0.1059], ["O", 0.6523, 0.715, 0.9831], ["O", 0.6723, 0.1715, 0.0212], ["O", 0.9624, 0.7842, 0.3876], ["O", 0.1901, 0.026, 0.9337], ["Hf", 0.5871, 0.7846, 0.2836], ["O", 0.2366, 0.0109, 0.25], ["Sc", 0.4467, 0.8731, 0.7327], ["Hf", 0.8616, 0.9319, 0.4438], ["O", 0.5433, 0.4355, 0.2514], ["O", 0.5668, 0.1072, 0.4292], ["O", 0.0407, 0.8708, 0.8267], ["Sc", 0.9801, 0.0138, 0.9266], ["O", 0.638, 0.3764, 0.7977], ["O", 0.4026, 0.1548, 0.9367], ["O", 0.4605, 0.7664, 0.592], ["Hf", 0.8031, 0.4825, 0.8903], ["O", 0.9427, 0.9347, 0.1125], ["O", 0.8966, 0.6565, 0.941], ["Sc", 0.6234, 0.3013, 0.1422], ["O", 0.7714, 0.5707, 0.4916], ["O", 0.4481, 0.9764, 0.1248], ["O", 0.4799, 0.7153, 0.1434], ["Hf", 0.5702, 0.178, 0.8616], ["O", 0.4251, 0.2527, 0.7444], ["O", 0.0946, 0.2597, 0.4812], ["O", 0.6866, 0.8988, 0.1439], ["O", 0.2089, 0.7407, 0.3085], ["Sc", 0.2037, 0.8354, 0.9066], ["O", 0.7612, 0.2558, 0.2488], ["O", 0.1076, 0.4325, 0.6414], ["O", 0.6327, 0.1398, 0.6871], ["Hf", 0.077, 0.304, 0.9962], ["O", 0.5622, 0.5234, 0.6015], ["O", 0.3952, 0.7914, 0.9109], ["Hf", 0.7404, 0.1977, 0.4242], ["O", 0.6659, 0.8323, 0.6994], ["O", 0.6165, 0.328, 0.4971], ["Sc", 0.3016, 0.0925, 0.0755], ["O", 0.4433, 0.2121, 0.19], ["O", 0.7237, 0.6612, 0.2318], ["O", 0.2126, 0.2504, 0.1059], ["O", 0.4452, 0.4694, 0.03], ["O", 0.383, 0.0362, 0.6751], ["O", 0.1509, 0.7888, 0.0751], ["Hf", 0.9992, 0.2618, 0.666], ["O", 0.5754, 0.9839, 0.8616], ["O", 0.895, 0.886, 0.6283], ["O", 0.0208, 0.01, 0.3622], ["O", 0.3066, 0.4378, 0.3386], ["O", 0.1285, 0.263, 0.8293], ["Hf", 0.5431, 0.8673, 0.0128], ["Sc", 0.4569, 0.4326, 0.7259], ["Hf", 0.7446, 0.4313, 0.6228], ["Sc", 0.8067, 0.0823, 0.1442], ["O", 0.9535, 0.1694, 0.0369], ["Hf", 0.1607, 0.0895, 0.4593], ["Sc", 0.2672, 0.1379, 0.7915], ["O", 0.8199, 0.908, 0.8885], ["Hf", 0.6329, 0.7016, 0.5748], ["O", 0.3392, 0.1453, 0.4346], ["Hf", 0.0581, 0.6095, 0.0494], ["O", 0.1235, 0.0858, 0.6434], ["Hf", 0.4694, 0.1858, 0.5727], ["O", 0.7773, 0.0397, 0.3203], ["O", 0.5069, 0.6479, 0.4017], ["Hf", 0.4287, 0.0546, 0.3005], ["O", 0.9628, 0.4426, 0.9978], ["O", 0.8141, 0.0756, 0.5468], ["O", 0.3402, 0.5416, 0.7953], ["O", 0.883, 0.3828, 0.7594], ["O", 0.4528, 0.8802, 0.3612], ["O", 0.3815, 0.3597, 0.553], ["Sc", 0.8734, 0.7556, 0.7761], ["O", 0.1569, 0.6416, 0.893], ["O", 0.0155, 0.5046, 0.3689], ["O", 0.707, 0.8101, 0.4352], ["Sc", 0.3428, 0.3825, 0.1675], ["Sc", 0.093, 0.8729, 0.6496], ["Hf", 0.3168, 0.7691, 0.4528], ["O", 0.2514, 0.7963, 0.719], ["O", 0.2071, 0.9041, 0.4978], ["O", 0.705, 0.4456, 0.0409], ["O", 0.761, 0.596, 0.7346], ["Sc", 0.338, 0.5991, 0.9674]]}, "run_times": ["r²SCAN and HSE06 on the channel's crystal in our DFT code (8 atoms): 26 s on 16 vCPUs (Intel Xeon).", "melt, quench and vibrations of the glass with PET-MAD, 6 runs (98 atoms): 1,134 to 1,281 s each on 4 vCPUs (Intel Xeon).", "r²SCAN relaxation of the glass in our DFT code, 6 runs (98 atoms): 154 to 332 s each on 16 vCPUs (AMD EPYC, Intel Xeon).", "levels of the glass in our DFT code, once with HSE06 and twice with dielectric-dependent PBE0, 6 runs (98 atoms): 350 to 711 s each on 16 vCPUs (AMD EPYC, Intel Xeon).", "melt and quench of the insulator on the channel with PET-MAD, 10 runs (216 atoms): 614 to 1,482 s each on 16 vCPUs (AMD EPYC, Intel Xeon).", "r²SCAN relaxation of the stack in our DFT code, 10 runs (216 atoms): 153 to 453 s each on 16 vCPUs (AMD EPYC, Intel Xeon)."]}